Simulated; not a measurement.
{"formula": "Li2Cu2IrO6", "space_group": "C2/m", "property": "altermagnetism and spin splitting", "method": {"name": "r²SCAN+U (U = 3 eV on Cu)", "program": "dft", "known_error": "Its classing of a given order agreed with a second analysis for all 137 antiferromagnets in our tests, so it is as sure as the calculated order and structure."}, "notes": ["The values leave out spin–orbit coupling.", "The remaining notes are on the crystal's structure and ground state.", "With spin–orbit coupling a gap in r²SCAN+U is usually too narrow, so it needn't be nearer the real one than the gap without.", "The magnetic orders were compared without spin–orbit coupling, which is strong on Ir, and can change which is lowest.", "r²SCAN+U can choose the wrong magnetic order, or give one to a crystal that really has none.", "Where Cu is beyond divalent, the gap and the moments can be false: r²SCAN with a U gave both to LaCuO₃, whose films are paramagnetic metals (Wang et al., arXiv:2504.07369, 2025)."], "caution": "The crystal's structure or ground state is in some doubt; see the notes after the results.", "structure": {"cell": {"a": 5.607, "b": 8.53, "c": 5.304, "beta": 116.37}, "sites": [["Li", "4g", 0, 0.1816, 0], ["Cu", "4h", 0, 0.3382, 0.5], ["Ir", "2c", 0, 0, 0.5], ["O", "4i", 0.2298, 0, 0.3055], ["O", "8j", 0.2085, 0.1665, 0.7404]], "relaxed_in": "r²SCAN+U (U = 3 eV on Cu)", "starting_structure": "a calculated one, made by putting other elements into a structure from the Materials Project or the Crystallography Open Database and relaxing it with the learned potential PET-OMat"}, "values": {"is_altermagnet": false, "largest_spin_moment_within_a_sphere_μB": 1.05}, "ground_state": {"method": "r²SCAN+U", "program": "dft", "energy_above_hull_meV_per_atom": 45, "magnetic_order": "antiferromagnetic"}, "notes_on_the_results": {"notes": ["In the calculated order, spins are parallel out to 2.88 Å, and opposed in all of the Cu–Ir pairs at 3.12 Å and in all of the Cu–Cu pairs at 3.18 Å. The real crystal's pattern can be another.", "It isn't an altermagnet, since a translation takes one spin's atoms to the other's, which makes the two spins' bands the same at every k-point. None of the orders that were searched is one.", "The remaining notes are on the crystal's structure and ground state.", "The crystal has moments on Ir, which has no U, and in our tests on such compounds the gap in r²SCAN+U was typically a third of HSE06's."]}}